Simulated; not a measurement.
{"material": "amorphous Si₂₉In₂₀Te₅₁", "family": "selector and phase-change alloys", "design": {"base": "Te", "second": "In", "second_percent": 20, "third": "Si", "third_percent": 29, "fourth": null, "fourth_percent": 0}, "nominal_atomic_percent": {"In": 20.0, "Si": 29.0, "Te": 51.0}, "method": "A learned potential (a NEP) cooled 6 melts of about 100 atoms (starting temperature 1200 K) at 0.7 K/ps, under 0.3 GPa, and another, PET-MAD, annealed them. r²SCAN+rVV10 then relaxed each glass's atoms and volume at 0 K. The melts were cooled under a load, which was chosen to bring six trial glasses near their measured densities. So fast a quench leaves more disorder than a real glass has, and the composition may really crystallise or unmix. The cells were relaxed in r²SCAN+rVV10 at one k-point, without spin, first by VASP and then more tightly by our DFT code, which moved a cell's atoms by up to 1.55 Å. The density, the neighbours, the spectrum and HSE06's levels are our DFT code's, of the cells as it left them. The moduli, the formation energy and any dielectric constant are VASP's, of the cells as VASP had left them. A cell counts as relaxed if no force is over 0.15 eV/Å. A learned potential proposes how the ions follow a strain or a field, and directions in which it slides are pinned. That can leave one cell's modulus a fifth too high. The moduli are Voigt's averages, an upper bound. Neighbours are counted within 0.4 Å of the sum of their covalent radii but not across four-membered rings, and their means are over the atoms. The mean bond length averages each kind of bond's median. The formation energy is from the elements' crystals and molecules, whose runs had their own cutoff and k-meshes, with no correction. The electrons' responses are plain r²SCAN's. The spectrum is our DFT code's, of independent electrons on a 2×2×2 mesh, with the empty bands raised by HSE06's shift. Tauc's line is fitted where α is 100,000 to 400,000 per cm. The index is at 1550 nm, from that spectrum alone. The index leaves out the defects' absorption, below the Tauc gap or under 0.25 eV in r²SCAN. From that cut up to the foot of the range of Tauc's fit, or to 0.2 eV above the cut if that is higher, ε₂ is capped by a curve of Tauc's form, (1 − cut/E)², which is scaled to meet the spectrum there, so that ε₂ falls to zero with no step. That shape is a choice. The index's standard error holds the cut and the cap still. A nearly gapless cell's index can be a fifth from the others'. In plain r²SCAN the mean gap of the cells is 0.58 eV at Γ, but 0.41 eV on the spectrum's mesh, so a gap at Γ can overstate a cell's band gap.", "check_against_measurements": {"summary": "Against measurements on chalcogenide films and glasses, this method's mean error, and its root-mean-square error in a change, were: density 3% low and 4% (32 cases, and 1 with no value); Young's modulus 14% low and 20% (32 cases); index 7% high and 11% (18 cases); dielectric constant κ 4% high and 24% (8 cases, and 2 with no value); Tauc gap 22% low and 29% (27 cases). Over amorphous materials of all sorts, they were 1% high and 2% for 50 bond lengths, and 1% high and 13% for 53 coordination numbers. Between like materials the Tauc gap did no better than predicting no change. There were too few cases to judge dielectric constant κ. No formation energy or thermal conductivity was compared. The check didn't have the cap on the spectrum, or our DFT code's relaxation, spectra and levels, so the errors with those are untested.", "properties": {"density": {"bar": "met", "least_change_taken_as_resolved": "10%"}, "Young's modulus": {"bar": "missed, with an error in a change of 20%, against a bar of 13% and 44% for predicting no change", "least_change_taken_as_resolved": "22%"}, "refractive index": {"bar": "missed, with an error in a change of 11%, against a bar of 3.5% and 22% for predicting no change", "least_change_taken_as_resolved": "13%"}, "mean bond length": {"bar": "missed, with an error in a change of 2.7% among films, against a bar of 2% and 22% for predicting no change", "least_change_taken_as_resolved": "4%"}, "mean coordination number": {"bar": "missed, with an error in a change of 13% (15% among films), against a bar of 10% and 69% for predicting no change", "least_change_taken_as_resolved": "17%"}}, "failed": {"Tauc gap, between like materials": "an error in a change of 29%, against a bar of 9% and 24% for predicting no change"}}, "density_g_per_cm3": {"mean": 4.867, "standard_error": 0.025, "cells": 6}, "youngs_modulus_gpa": null, "refractive_index": {"mean": 3.426, "standard_error": 0.045, "cells": 6}, "static_dielectric_constant": {"mean": 16.536, "standard_error": 0.099, "cells": 3}, "tauc_gap_ev": {"mean": 0.869, "standard_error": 0.09, "cells": 6}, "mean_coordination": {"mean": 2.957, "standard_error": 0.018, "cells": 6}, "mean_bond_length_angstrom": {"mean": 2.647, "standard_error": 0.004, "cells": 6}, "formation_energy_ev_per_atom": {"mean": -0.092, "standard_error": 0.006, "cells": 6}, "reuss_lower_bound_on_youngs_modulus_gpa": null, "neighbours": {"In": {"In": {"number": 0.233, "median_distance_angstrom": 2.923}, "Si": {"number": 0.092, "median_distance_angstrom": 2.663}, "Te": {"number": 2.742, "median_distance_angstrom": 2.893}}, "Si": {"In": {"number": 0.063, "median_distance_angstrom": 2.663}, "Si": {"number": 1.724, "median_distance_angstrom": 2.361}, "Te": {"number": 2.201, "median_distance_angstrom": 2.538}}, "Te": {"In": {"number": 1.075, "median_distance_angstrom": 2.893}, "Si": {"number": 1.252, "median_distance_angstrom": 2.538}}}, "spectrum": {"note": "Near and below the gap it includes the defect states that so fast a quench leaves. There one cell's transition can dominate, and so coarse a mesh can exaggerate it. Points that those lowest transitions dominate are left out.", "photon_energy_ev": [0.9, 1.4, 1.9, 2.4, 2.9, 3.4, 3.9], "epsilon_2": [2.273, 4.195, 5.806, 8.352, 10.244, 11.486, 12.151]}, "each_cells_hse06_gap_between_levels_at_gamma_ev": [0.824, 0.873, 0.924, 0.865, 0.602, 0.779], "hse06_shift_of_the_spectrum_ev": 0.289, "each_cells_refractive_index": [3.297, 3.436, 3.393, 3.331, 3.499, 3.592], "notes_on_the_results": {"why_null": "Values of youngs_modulus_gpa and reuss_lower_bound_on_youngs_modulus_gpa that aren't known to be sound are left out.", "remarks": ["Cell 1 gave no response to a field. As VASP had left it, its gap in r²SCAN is under 0.25 eV, which is too narrow for a finite field.", "HSE06's highest filled and lowest empty levels at Γ may be a defect's.", "HSE06's shift is how much further apart it puts the six levels on each side of the gap, on average, than r²SCAN does.", "Tauc's line is fitted to the cells' mean r²SCAN spectrum of independent electrons, raised by HSE06's shift, where α is 100,000 to 400,000 cm⁻¹.", "The cells that have a spectrum have a mean density of 4.867 g/cm³.", "The index depends on the place and the shape of its cut. With a linear ramp from 0.2 eV below the cut to 0.2 eV above it, in place of the cap, it would be 3.597."]}, "run_times": ["melt and quench on a learned NEP in LAMMPS, and an anneal on PET-MAD-S 1.6, 6 runs (100 atoms): 815 to 931 s each on 4 vCPUs (AMD EPYC, Intel Xeon).", "r²SCAN+rVV10 relaxation in our DFT code, 6 runs (100 atoms): 139 to 538 s each on 8 vCPUs (AMD EPYC, Intel Xeon).", "r²SCAN optical spectrum and HSE06 levels in our DFT code, 6 runs (100 atoms): 113 to 172 s each on 16 vCPUs (AMD EPYC)."]}